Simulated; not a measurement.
{"formula": "LaNbO3(TeO3)", "space_group": "P-1", "property": "Seebeck coefficient against doping and temperature", "of": {"carriers": "holes"}, "method": {"name": "Boltzmann equation at a constant relaxation time, on r²SCAN's bands with spin–orbit coupling", "program": "The DFT code and BoltzTraP2 26.3.1", "known_error": "In our only tests with gaps over 1 eV in r²SCAN, on three oxides and TiCoSb, whose gaps reach 2.2 eV, it fell short of all 14 measured coefficients, typically by a third. Our checks add no k-points between the lines that a note describes, so a value can occasionally be off by several times what they show, above all where many bands cross near an edge, as in a supercell."}, "notes": ["Each mass is that of one parabolic band with as many holes and the same conductivity or Seebeck coefficient.", "While one sign of carrier conducts, the coefficient depends on how the relaxation time changes with energy, and not on its length. The second set of values has scattering in proportion to the density of states, which in doped crystals missed measurements by more, nearly always falling short, and sometimes had the wrong sign.", "The highest power factor is sought among the dopings of 10¹⁷ to 10²¹ per cm³ that give the coefficient the carriers' own sign, and leave the Fermi level within 0.5 eV of the gap.", "Doping only moves the Fermi level in the static crystal's bands, which is crude at 10²¹ per cm³. Phonon drag and polarons are left out, and whether the crystal can be so doped or so heated isn't calculated.", "The remaining notes are on the crystal's structure and ground state.", "In a wide-gap oxide of Ti, V, Nb, Ta, Mo or W, the gap in r²SCAN is typically 0 to 15% below the measured edge of absorption, by our tests."], "caution": "Some of these results are doubtful; see the notes after them.", "structure": {"cell": {"a": 6.81, "b": 7.438, "c": 10.794, "alpha": 79.72, "beta": 76.99, "gamma": 89.75}, "sites": [["La", "2i", 0.1713, 0.2158, 0.1546], ["La", "2i", 0.2608, 0.3601, 0.495], ["Nb", "2i", 0.315, 0.0445, 0.8027], ["Nb", "2i", 0.3261, 0.5402, 0.8003], ["Te", "2i", 0.1696, 0.7012, 0.2003], ["Te", "2i", 0.236, 0.87, 0.4977], ["O", "2i", 0.0004, 0.101, 0.7874], ["O", "2i", 0.0072, 0.4804, 0.8195], ["O", "2i", 0.0319, 0.1787, 0.4043], ["O", "2i", 0.1058, 0.6269, 0.3837], ["O", "2i", 0.2131, 0.7848, 0.8179], ["O", "2i", 0.2493, 0.0663, 0.969], ["O", "2i", 0.3177, 0.4459, 0.9643], ["O", "2i", 0.3185, 0.0419, 0.5895], ["O", "2i", 0.3486, 0.6509, 0.5731], ["O", "2i", 0.3564, 0.3149, 0.7193], ["O", "2i", 0.3956, 0.3897, 0.2583], ["O", "2i", 0.4156, 1.0019, 0.2193]], "relaxed_in": "r²SCAN", "starting_structure": "a measured one from the Crystallography Open Database"}, "values": {"net_doping_per_cm3": [1e+18, 1e+19, 1e+20, 1e+21], "seebeck_coefficient_microvolt_per_K": {"300 K": [703, 505, 305, 92], "600 K": [735, 536, 337, 132], "900 K": [764, 566, 367, 168]}, "seebeck_coefficient_with_scattering_by_density_of_states_microvolt_per_K": {"300 K": [685, 487, 288, 87], "600 K": [734, 536, 337, 138], "900 K": [768, 570, 371, 174]}, "seebeck_coefficient_by_axis_microvolt_per_K": {"best conducting": {"300 K": [702, 503, 304, 90], "600 K": [732, 533, 334, 128], "900 K": [753, 554, 356, 152]}, "second": {"300 K": [705, 507, 308, 104], "600 K": [756, 558, 360, 168], "900 K": [862, 664, 467, 289]}, "third": {"300 K": [733, 534, 335, 117], "600 K": [757, 559, 359, 150], "900 K": [788, 589, 390, 190]}}, "conductivity_over_relaxation_time_1e18_per_ohm_m_s": {"300 K": [0.0054, 0.054, 0.53, 4.2], "600 K": [0.0032, 0.032, 0.32, 2.6], "900 K": [0.0023, 0.023, 0.23, 2.0]}, "conductivity_over_relaxation_time_by_axis_1e18_per_ohm_m_s": {"best conducting": {"300 K": [0.015, 0.15, 1.4, 11], "600 K": [0.0085, 0.085, 0.83, 6.8], "900 K": [0.006, 0.06, 0.59, 5.0]}, "second": {"300 K": [0.001, 0.01, 0.099, 0.8], "600 K": [0.00065, 0.0065, 0.064, 0.55], "900 K": [0.0006, 0.006, 0.06, 0.58]}, "third": {"300 K": [0.00072, 0.0071, 0.071, 0.65], "600 K": [0.00052, 0.0051, 0.051, 0.44], "900 K": [0.00042, 0.0042, 0.041, 0.37]}}, "fermi_level_below_the_valence_band_top_eV": {"300 K": [-0.17, -0.11, -0.05, 0.03], "600 K": [-0.38, -0.26, -0.14, 0.0], "900 K": [-0.6, -0.42, -0.24, -0.04]}, "conductivity_mass_in_electron_masses": {"300 K": [5.2, 5.2, 5.3, 6.7], "600 K": [8.7, 8.7, 8.9, 11], "900 K": [12, 12, 12, 14]}, "seebeck_mass_in_electron_masses": {"300 K": [5.1, 5.1, 4.9, 3.3], "600 K": [3.2, 3.2, 3.2, 2.6], "900 K": [2.7, 2.7, 2.7, 2.4]}, "highest_power_factor_over_relaxation_time_1e10_W_per_m_K2_s": {"300 K": 6.6, "600 K": 5.5, "900 K": 5.7}, "doping_at_that_power_factor_per_cm3": {"300 K": 3e+20, "600 K": 5e+20, "900 K": 7e+20}, "seebeck_coefficient_at_that_power_factor_microvolt_per_K": {"300 K": 196, "600 K": 198, "900 K": 198}, "gap_of_these_bands_eV": 3.85}, "ground_state": {"method": "r²SCAN", "program": "dft", "energy_above_hull_meV_per_atom": 0, "magnetic_order": "none"}, "notes_on_the_results": {"notes": ["The holes are so heavy that they may hop rather than move in bands, which the calculation assumes.", "The bands have a gap of 3.85 eV, against a gap of 3.87 eV without spin–orbit coupling. r²SCAN puts empty f bands too low and filled ones too high, so these results would be unreliable if the narrow f bands of La lay near a band edge, which this calculation doesn't tell.", "Within 0.3 eV of their top, the valence bands have maxima at the zone-boundary point k = (0.5, 0.5, 0.5) (one valley), at Γ (one valley, 0.14 eV lower) and at a point near k = (0, 0.23, 0.56) (2 valleys, 0.15 eV lower). Here k is in the reciprocal axes of the conventional cell. Valleys with a barrier of under 15 meV between them count as one. Where two bands cross, the interpolation can make the crossing look like a valley.", "The sums count the calculated bands' states within 1.2 eV of the band edges, with BoltzTraP2's limit on the Fermi function's argument (fd._FD_XMAX) set to 60. For the second set, our script finds the mean squared velocity at each energy in bins of 0.005 meV, on up to eight randomly shifted k-meshes.", "BoltzTraP2 interpolated the bands from 482 k-points that symmetry leaves distinct, and misses further points near the edges by about 1 meV. The crystal's lattice planes lie up to 10.3 Å apart, so each k-point near a band edge was put on a line of 12 across the zone, at right angles to those planes. As a check, the sums were repeated with lines of half as many, and with a Fourier series that is smoother from one line to the next, each time with other random shifts. That changes the given tables of Seebeck coefficients and conductivities by 5% or less, with a coefficient's size taken as at least 86 μV/K and at most 500.", "The values without an axis are for grains of all orientations side by side. In so low a symmetry the axes are the conductivity's principal ones, which are found anew at each doping and temperature. It can conduct under 5% as well along the third as it does at best, so the coefficient there is of little use."]}, "run_times": {"this_property": ["r²SCAN+SOC single point with band energies, 3 runs (36 atoms, 24 k-points): from 65 s (bands at 43 k-points) to 94 s (bands at 57 k-points) on 16 vCPUs (AMD EPYC), summing to 4.2 min.", "r²SCAN+SOC single point with band energies, 3 runs (36 atoms, 24 k-points): from 3.7 min (bands at 124 k-points) to 4.4 min (bands at 123 k-points) on 16 vCPUs (Intel Xeon), summing to 12 min.", "BoltzTraP2, band interpolation and Boltzmann transport, 3 runs (36 atoms, 32 bands): from 61 s (242 irreducible k-points) to 64 s (482 irreducible k-points) on 4 vCPUs (AMD EPYC), summing to 3.1 min.", "BoltzTraP2, band interpolation and search for valleys (36 atoms, 32 bands, 118 irreducible k-points): 2 s on 4 vCPUs (Intel Xeon).", "Together these used 4.5 vCPU-hours."]}}